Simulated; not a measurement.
{"formula": "La6SbP4", "space_group": "Cmcm", "property": "Bader charges", "method": {"name": "r²SCAN+rVV10, with Bader's analysis of the density", "program": "our DFT code", "known_error": "In our tests on over 100 crystals, our DFT code's and VASP's mean charges of an element differed by 0.01 e in the median, and by about 0.3 e at most, in perchlorates, where our DFT code's match a calculation with all the electrons."}, "notes": ["Sites are numbered by element in the order of the structure's list, and are given only where an element's atoms differ by 0.05 e or more.", "A Bader charge is not an oxidation state: in a salt it's usually smaller, and in an alloy it also counts how the atoms share the space.", "Our own script averages the atoms' charges, and gives any maximum of the density on a bond between two like atoms of a non-metal or metalloid to those atoms.", "Electrons between the atoms, as in an electride, count as an atom's unless the density has a maximum there.", "The values leave out spin–orbit coupling.", "The remaining notes are on the crystal's structure and ground state.", "r²SCAN+rVV10 can give a metal moments that are too large, or that the real one lacks, and can choose the wrong order."], "caution": "The crystal's structure or ground state is in some doubt; see the notes after the results.", "values": {"mean_charges_e": {"La": 1.51, "Sb": -1.75, "P": -1.81}, "charges_of_unlike_sites_e": {"La1": 1.63, "La2": 1.33, "La3": 1.61, "La4": 1.44}, "mean_basin_volumes_Å3": {"La": 25.1, "Sb": 46.9, "P": 32.6}, "electrons_outside_the_atoms_per_formula_unit": 0.05}, "structure": {"cell": {"a": 4.314, "b": 14.026, "c": 21.723}, "sites": [["La", "4a", 0, 0, 0], ["La", "4c", 0, 0.1655, 0.25], ["La", "8f", 0, 0.2734, 0.5813], ["La", "8f", 0, 0.4578, 0.1587], ["Sb", "4c", 0, 0.8371, 0.25], ["P", "8f", 0, 0.0909, 0.1255], ["P", "8f", 0, 0.3619, 0.0417]], "relaxed_in": "r²SCAN+rVV10", "starting_structure": "a calculated one from the Alexandria database"}, "ground_state": {"method": "r²SCAN+rVV10", "program": "our DFT code", "energy_above_hull_meV_per_atom": 0, "magnetic_order": "ferromagnetic", "kind_of_order_is_decided_in_this_method": false}, "notes_on_the_results": {"notes": ["The density has maxima away from the nuclei, whose 0.05 electrons per formula unit belong to no atom.", "The remaining notes are on the crystal's structure and ground state.", "The magnetic order is undecided, since a rougher run with opposed spins, which are slight within the atomic spheres, ended near or below parallel spins and wasn't followed up."]}, "run_times": {"this_property": ["Our DFT code, r²SCAN+rVV10 single point with Bader charges (22 atoms, 160 k-points, spin-polarised): 2.4 min on 16 vCPUs (AMD EPYC)."]}}